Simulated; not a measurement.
{"formula": "FePd3", "space_group": "P6_3/mmc", "property": "Bader charges", "method": {"name": "r²SCAN, with Bader's analysis of the density", "program": "our DFT code", "known_error": "In our tests on over 100 crystals, our DFT code's and VASP's mean charges of an element differed by 0.01 e in the median, and by about 0.3 e at most, in perchlorates, where our DFT code's match a calculation with all the electrons."}, "notes": ["A Bader charge is not an oxidation state: in a salt it's usually smaller, and in an alloy it also counts how the atoms share the space.", "Our own script averages the atoms' charges, and gives any maximum of the density on a bond between two like atoms of a non-metal or metalloid to those atoms.", "Electrons between the atoms, as in an electride, count as an atom's unless the density has a maximum there.", "The remaining notes are on the crystal's structure and ground state.", "r²SCAN puts the magnetic metals Cr, Fe and Co too low in energy beside many of their compounds, so one that has been made can seem unstable, most of all where that element is among its competing phases.", "r²SCAN can give a metal moments that are too large, or that the real one lacks, and can choose the wrong order."], "caution": "The crystal's structure or ground state is in some doubt; see the notes after the results.", "structure": {"cell": {"a": 5.496, "c": 4.402}, "sites": [["Fe", "2c", "1/3", "2/3", 0.25], ["Pd", "6h", 0.831, 0.662, 0.25]], "relaxed_in": "r²SCAN", "starting_structure": "a calculated one from the Alexandria database"}, "values": {"mean_charges_e": {"Fe": 0.85, "Pd": -0.28}, "mean_basin_volumes_Å3": {"Fe": 10.7, "Pd": 15.6}}, "ground_state": {"method": "r²SCAN", "program": "our DFT code", "energy_above_hull_meV_per_atom": 10, "magnetic_order": "ferromagnetic"}, "notes_on_the_results": {"notes": ["The remaining notes are on the crystal's structure and ground state.", "Another structure of this formula, one from the Materials Project in space group Pm-3m, lies 8 meV per atom below the crystal."]}, "run_times": {"this_property": ["Our DFT code, r²SCAN single point with Bader charges (8 atoms, 891 k-points, spin-polarised): 66 s on 4 vCPUs (AMD EPYC)."]}}